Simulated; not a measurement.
{"material": "amorphous Be₀.₆La₀.₄O₁.₂ on 4H-SiC", "family": "amorphous insulators on GaN and silicon carbide", "design": {"channel": "4H-SiC", "host": "Be", "guest": "La", "share": 0.4, "nitrogen": 0}, "what": "one cell of amorphous Be₀.₆La₀.₄O₁.₂", "formula": "Be33La22O66", "method": "Quenched from the melt with the learned potential PET-MAD, which also gave the vibrations, and relaxed with its cell in r²SCAN (our DFT code). The gap with vibrations is from one snapshot, so its difference from the gap at rest is noisy. A gap is at Γ. It passes over one filled level for every 20 anions, and up to as many empty ones that are spread over fewer than ten atoms. The optical permittivity is from r²SCAN in VASP.", "check_against_measurements": {"summary": "Barriers for holes were compared with 18 photoemission values from three groups, mostly of simple oxides on GaN. A change of insulator within one group's values was 0.63 eV off, against 1.03 eV for predicting no change, but among the metal oxides alone it was hardly better than predicting no change. Barriers for electrons failed the same check (1.6 eV off, no better than no change), and oxynitrides, the interface's own dipole and the other properties are unchecked.", "properties": {"barrier for holes": {"bar": "missed, with an error in a change of 0.63 eV, where 0.5 was allowed and predicting no change gives 1.03", "least_change_taken_as_resolved": "0.65 eV"}}, "failed": {"barrier for electrons": "an error in a change of 1.63 eV, against a bar of 0.50 and 1.60 for predicting no change"}}, "known_limit": "Against 12 measured cases on GaN and SiC, ten of this method's conduction edges were within about 0.8 eV, as often high as low. MgO's was about 3 eV too low, and that of an oxide of Al and Ti 1.5 eV too high. So a change in the barrier for electrons between insulators was no better than predicting none.", "caveats": ["By our own rule, a cell is partly crystallised if its cations' strongest Bragg peak is over half a perfect crystal's. Glassy ones have 0.15 to 0.4 of it, and some lie between.", "The hybrid's gaps of these glasses can miss those of real films by about 2 eV either way. Silica's is 9.9 eV against a measured 8.9 (Afanas'ev and Stesmans, 2000), and MgO's barriers on GaN are 2.3 eV for holes and 0.1 for electrons, against a measured 1.2 and 2.8 (Supardan and colleagues, 2019)."], "quench_ps": 14.4, "partly_crystallised": false, "density_g_cm3": 4.727, "optical_permittivity_zz": 3.479, "gap_ev": {"r2scan": 4.473, "hse06": 5.586, "dielectric_dependent_pbe0": 6.671, "dielectric_dependent_pbe0_with_vibrations": 6.315}, "cations": {"Be": {"anions_around": 3.485, "median_bond_angstrom": 1.582}, "La": {"anions_around": 7.091, "median_bond_angstrom": 2.502}}, "largest_force_left_ev_angstrom": 0.046, "structure_from_learned_potential": {"lattice_angstrom": [[11.536, 0.0, 0.0], [0.0, 11.536, 0.0], [0.0, 0.0, 11.536]], "sites_fractional": [["O", 0.3967, 0.4579, 0.3023], ["La", 0.2276, 0.9711, 0.667], ["O", 0.8802, 0.44, 0.1316], ["O", 0.4914, 0.0963, 0.3859], ["Be", 0.3819, 0.7474, 0.7371], ["O", 0.4312, 0.8672, 0.7069], ["Be", 0.4594, 0.9931, 0.7596], ["O", 0.0623, 0.1578, 0.3429], ["Be", 0.5896, 0.2418, 0.8805], ["O", 0.6266, 0.4412, 0.2362], ["O", 0.1175, 0.3407, 0.8376], ["O", 0.1354, 0.771, 0.2756], ["Be", 0.046, 0.6704, 0.2291], ["O", 0.6972, 0.5734, 0.8074], ["Be", 0.3182, 0.4074, 0.7443], ["O", 0.2889, 0.0538, 0.3213], ["Be", 0.202, 0.147, 0.3888], ["Be", 0.195, 0.5267, 0.5351], ["Be", 0.3534, 0.7942, 0.4869], ["Be", 0.0296, 0.1073, 0.4765], ["La", 0.6229, 0.7811, 0.8075], ["La", 0.8931, 0.5399, 0.5398], ["La", 0.7789, 0.5731, 0.2504], ["Be", 0.4389, 0.2499, 0.0848], ["O", 0.8525, 0.0609, 0.3168], ["Be", 0.9899, 0.3789, 0.8297], ["La", 0.0463, 0.3965, 0.2831], ["O", 0.3655, 0.838, 0.1811], ["Be", 0.4346, 0.7919, 0.0727], ["O", 0.4735, 0.6475, 0.7418], ["O", 0.9388, 0.0504, 0.934], ["Be", 0.7475, 0.089, 0.2312], ["O", 0.8921, 0.3616, 0.9198], ["O", 0.5511, 0.2329, 0.7481], ["La", 0.7648, 0.2559, 0.4556], ["O", 0.9525, 0.427, 0.7087], ["Be", 0.3806, 0.1737, 0.3121], ["Be", 0.3988, 0.9984, 0.3749], ["O", 0.4586, 0.1941, 0.2041], ["O", 0.6335, 0.0086, 0.2059], ["O", 0.9684, 0.6241, 0.3366], ["O", 0.3269, 0.2781, 0.719], ["La", 0.1223, 0.1582, 0.9405], ["Be", 0.647, 0.1283, 0.7374], ["O", 0.9622, 0.6882, 0.8069], ["O", 0.8021, 0.1243, 0.1047], ["O", 0.6471, 0.7804, 0.6124], ["O", 0.1975, 0.4616, 0.4183], ["O", 0.0959, 0.1165, 0.7467], ["O", 0.714, 0.123, 0.6127], ["O", 0.0704, 0.3121, 0.088], ["Be", 0.4298, 0.2011, 0.6987], ["La", 0.5165, 0.5312, 0.9361], ["O", 0.4502, 0.3899, 0.0882], ["O", 0.2857, 0.2593, 0.365], ["O", 0.9506, 0.198, 0.5538], ["O", 0.7268, 0.1698, 0.8444], ["La", 0.2002, 0.9368, 0.1844], ["O", 0.5996, 0.9967, 0.7739], ["La", 0.5721, 0.9749, 0.5473], ["La", 0.746, 0.3713, 0.7579], ["Be", 0.5969, 0.7068, 0.1163], ["La", 0.0551, 0.7839, 0.4641], ["O", 0.0121, 0.888, 0.7261], ["La", 0.905, 0.0609, 0.7054], ["La", 0.136, 0.281, 0.6313], ["Be", 0.319, 0.9338, 0.9347], ["O", 0.7557, 0.8817, 0.4364], ["O", 0.0439, 0.512, 0.9741], ["O", 0.1926, 0.9552, 0.9725], ["O", 0.1678, 0.109, 0.5195], ["O", 0.2539, 0.7452, 0.7762], ["O", 0.5275, 0.1765, 0.9835], ["O", 0.6871, 0.6213, 0.0632], ["La", 0.3252, 0.652, 0.268], ["O", 0.6292, 0.3676, 0.9219], ["Be", 0.9444, 0.7746, 0.7079], ["Be", 0.0857, 0.6176, 0.0557], ["Be", 0.303, 0.3905, 0.369], ["Be", 0.9182, 0.078, 0.0624], ["O", 0.9658, 0.9791, 0.4883], ["O", 0.4313, 0.8866, 0.4332], ["O", 0.8776, 0.4059, 0.3861], ["Be", 0.8549, 0.9722, 0.4154], ["La", 0.8468, 0.5957, 0.9476], ["O", 0.7239, 0.6683, 0.4382], ["Be", 0.5617, 0.1262, 0.2666], ["O", 0.8802, 0.7455, 0.5944], ["O", 0.2325, 0.8331, 0.5264], ["Be", 0.6991, 0.7809, 0.3649], ["O", 0.792, 0.8426, 0.9089], ["O", 0.2534, 0.4716, 0.6436], ["O", 0.375, 0.8127, 0.9501], ["Be", 0.2657, 0.7479, 0.9105], ["La", 0.2389, 0.4138, 0.0294], ["O", 0.091, 0.6061, 0.57], ["Be", 0.4936, 0.4253, 0.2154], ["O", 0.1689, 0.6946, 0.9775], ["O", 0.3152, 0.2126, 0.0126], ["La", 0.1346, 0.5791, 0.7806], ["O", 0.3917, 0.6671, 0.4688], ["O", 0.9767, 0.696, 0.1038], ["La", 0.6878, 0.0118, 0.9744], ["O", 0.7069, 0.4333, 0.5672], ["Be", 0.9735, 0.3981, 0.0315], ["La", 0.5551, 0.5978, 0.5601], ["La", 0.0024, 0.8495, 0.9415], ["O", 0.0143, 0.0429, 0.1464], ["Be", 0.977, 0.0912, 0.2661], ["O", 0.3805, 0.0317, 0.8699], ["Be", 0.6072, 0.8826, 0.1838], ["Be", 0.7607, 0.7724, 0.5367], ["O", 0.4657, 0.654, 0.1035], ["O", 0.3298, 0.4738, 0.8612], ["O", 0.4181, 0.0762, 0.6515], ["La", 0.7141, 0.3153, 0.1029], ["O", 0.1445, 0.5602, 0.1753], ["O", 0.6467, 0.7681, 0.2459], ["O", 0.5725, 0.8398, 0.0595], ["O", 0.6806, 0.2013, 0.2804], ["Be", 0.4037, 0.1393, 0.944]]}, "structure_after_r2scan": {"lattice_angstrom": [[11.321, 0.19, -0.075], [0.19, 11.81, 0.068], [-0.075, 0.068, 11.589]], "sites_fractional": [["O", 0.3995, 0.4528, 0.3004], ["La", 0.2212, 0.9714, 0.6548], ["O", 0.8812, 0.4381, 0.1357], ["O", 0.4884, 0.1002, 0.3882], ["Be", 0.3744, 0.7595, 0.7386], ["O", 0.4259, 0.8744, 0.7104], ["Be", 0.4556, 0.9967, 0.7624], ["O", 0.0493, 0.1663, 0.3479], ["Be", 0.5917, 0.2398, 0.8789], ["O", 0.6312, 0.4301, 0.2402], ["O", 0.1256, 0.3326, 0.8473], ["O", 0.1365, 0.7616, 0.2684], ["Be", 0.0483, 0.6654, 0.2177], ["O", 0.6911, 0.5702, 0.8107], ["Be", 0.3236, 0.4054, 0.7366], ["O", 0.282, 0.064, 0.3207], ["Be", 0.1933, 0.1565, 0.3881], ["Be", 0.1944, 0.5248, 0.5304], ["Be", 0.3466, 0.7988, 0.476], ["Be", 0.0233, 0.1151, 0.4809], ["La", 0.6144, 0.7858, 0.8129], ["La", 0.8905, 0.5396, 0.5475], ["La", 0.774, 0.5684, 0.2553], ["Be", 0.442, 0.2476, 0.0831], ["O", 0.8563, 0.045, 0.31], ["Be", 0.0027, 0.3972, 0.8514], ["La", 0.0495, 0.3976, 0.282], ["O", 0.3669, 0.8361, 0.1787], ["Be", 0.4366, 0.7908, 0.0717], ["O", 0.464, 0.6573, 0.744], ["O", 0.9318, 0.038, 0.9405], ["Be", 0.7469, 0.0836, 0.2311], ["O", 0.8943, 0.3569, 0.9267], ["O", 0.5472, 0.229, 0.7496], ["La", 0.7564, 0.2652, 0.4571], ["O", 0.9602, 0.4401, 0.7232], ["Be", 0.3736, 0.1779, 0.3081], ["Be", 0.393, 0.0099, 0.3809], ["O", 0.4564, 0.1938, 0.2037], ["O", 0.6311, 0.0076, 0.2056], ["O", 0.9657, 0.6239, 0.3215], ["O", 0.3249, 0.2803, 0.7097], ["La", 0.1202, 0.1541, 0.95], ["Be", 0.6451, 0.1284, 0.7351], ["O", 0.9684, 0.6909, 0.8045], ["O", 0.8, 0.1219, 0.1055], ["O", 0.6468, 0.7837, 0.6177], ["O", 0.1997, 0.4673, 0.4135], ["O", 0.0951, 0.1135, 0.7539], ["O", 0.7066, 0.1222, 0.6083], ["O", 0.0752, 0.3128, 0.0914], ["Be", 0.4268, 0.1994, 0.6967], ["La", 0.518, 0.5319, 0.9357], ["O", 0.4572, 0.3844, 0.0876], ["O", 0.2758, 0.2658, 0.3565], ["O", 0.9412, 0.2027, 0.5615], ["O", 0.7317, 0.1659, 0.8388], ["La", 0.2002, 0.9336, 0.194], ["O", 0.6007, 0.9972, 0.7741], ["La", 0.5705, 0.9752, 0.5511], ["La", 0.755, 0.3682, 0.7645], ["Be", 0.6027, 0.7105, 0.1155], ["La", 0.045, 0.7762, 0.453], ["O", 0.0047, 0.8895, 0.7267], ["La", 0.8993, 0.0611, 0.705], ["La", 0.1276, 0.281, 0.645], ["Be", 0.3208, 0.9316, 0.9385], ["O", 0.7589, 0.8787, 0.4383], ["O", 0.0424, 0.504, 0.9615], ["O", 0.194, 0.9506, 0.9825], ["O", 0.1649, 0.1204, 0.5204], ["O", 0.2441, 0.7604, 0.7775], ["O", 0.534, 0.175, 0.9842], ["O", 0.6919, 0.6215, 0.066], ["La", 0.3271, 0.6443, 0.2595], ["O", 0.629, 0.3626, 0.9187], ["Be", 0.9449, 0.7765, 0.7059], ["Be", 0.0937, 0.6091, 0.0456], ["Be", 0.3034, 0.392, 0.3661], ["Be", 0.9184, 0.0734, 0.066], ["O", 0.9668, 0.9866, 0.4949], ["O", 0.4197, 0.8992, 0.4409], ["O", 0.8804, 0.4095, 0.3951], ["Be", 0.8557, 0.9717, 0.4185], ["La", 0.848, 0.6024, 0.9443], ["O", 0.722, 0.6709, 0.4427], ["Be", 0.5606, 0.1248, 0.2696], ["O", 0.8825, 0.7431, 0.5936], ["O", 0.2211, 0.8304, 0.5175], ["Be", 0.7025, 0.7815, 0.3656], ["O", 0.7906, 0.8351, 0.9081], ["O", 0.2573, 0.4736, 0.6387], ["O", 0.3792, 0.8106, 0.9467], ["Be", 0.2707, 0.7453, 0.9096], ["La", 0.2425, 0.4081, 0.0209], ["O", 0.0897, 0.6066, 0.5629], ["Be", 0.4965, 0.4164, 0.2163], ["O", 0.1915, 0.6677, 0.9717], ["O", 0.3183, 0.2117, 0.0106], ["La", 0.1451, 0.5848, 0.7733], ["O", 0.3963, 0.6769, 0.4562], ["O", 0.9882, 0.6944, 0.0871], ["La", 0.6929, 0.0102, 0.9733], ["O", 0.7042, 0.4357, 0.5742], ["Be", 0.9708, 0.3931, 0.0383], ["La", 0.552, 0.6041, 0.5683], ["La", 0.0082, 0.8477, 0.934], ["O", 0.0228, 0.0558, 0.1483], ["Be", 0.9756, 0.0941, 0.2677], ["O", 0.3835, 0.0292, 0.8786], ["Be", 0.6072, 0.8841, 0.1831], ["Be", 0.7591, 0.7731, 0.5393], ["O", 0.4717, 0.6564, 0.1025], ["O", 0.3392, 0.4674, 0.8528], ["O", 0.4121, 0.0772, 0.6552], ["La", 0.7149, 0.3118, 0.1026], ["O", 0.1466, 0.5523, 0.1671], ["O", 0.6515, 0.7702, 0.2455], ["O", 0.5751, 0.8401, 0.0589], ["O", 0.6824, 0.1945, 0.2833], ["Be", 0.4085, 0.1359, 0.9465]]}, "run_times": ["r²SCAN and HSE06 on the channel's crystal in our DFT code (8 atoms): 8 s on 16 vCPUs (Intel Xeon).", "melt, quench and vibrations of the glass with PET-MAD, 6 runs (121 atoms): 1,888 to 3,531 s each on 4 vCPUs (AMD EPYC, Intel Xeon).", "r²SCAN relaxation of the glass in our DFT code, 6 runs (121 atoms): 125 to 384 s each on 16 vCPUs (AMD EPYC, Intel Xeon).", "levels of the glass in our DFT code, once with HSE06 and twice with dielectric-dependent PBE0, 6 runs (121 atoms): 211 to 753 s each on 16 vCPUs (AMD EPYC, Intel Xeon).", "melt and quench of the insulator on the channel with PET-MAD, 10 runs (290 atoms): 890 to 1,743 s each on 16 vCPUs (AMD EPYC, Intel Xeon).", "r²SCAN relaxation of the stack in our DFT code, 10 runs (386 atoms): 164 to 440 s each on 16 vCPUs (AMD EPYC, Intel Xeon)."]}